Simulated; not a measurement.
{"series": "added Cl (3/2 for each (1×1) cell), on bare (111) faces of the class: group IV", "what_changes": "the material, and with it the slab's cell and thickness", "about": "These values are gathered from the members' own records, and the series may have further members that aren't given here. A pair of members is compared in the methods that have both. The methods disagree on it if two put it in opposite orders, each by more than any stated margin, and it's otherwise too close to tell if one is within that margin. Signs are counted likewise. A percentage is null where the mean size is within the margin. Agreement between methods doesn't show that they're right.", "quantities": [{"quantity": "the mean energy of 1/2 Cl₂(g) → Cl(surface), in eV", "methods_and_checks": ["r²SCAN+rVV10, on the lowest structures that a search on learned potentials and DFT's relaxations found. A mean or a change counts from the starting surface. RPBE, rev-vdW-DF2 and HSE06 are single points on the r²SCAN+rVV10 structures and lattice, and of those only rev-vdW-DF2 has dispersion. The cell keeps the untreated lattice, so a modified layer can be strained. Energies have no zero-point, thermal or spin–orbit terms, and none is a barrier. Against measurements, r²SCAN+rVV10 overbound atoms on metals by a mean 12% of their bonds (28% for halogens), where RPBE erred by 5%, and its shifts of levels were off by 38%. Both missed our marks. No binding energy was checked on a semiconductor."], "members": [{"member": "bare Ge(111), with adatoms and rest atoms (2×2), at 10.8 per nm²", "note": "Back bonds broken in the cell: 11. Added atoms that lie beneath a neighbour: 0. Atoms other than H, N, O, S and halogens that lie over 1.2 Å from the starting places that they best match: 3 Ge (up to 5.9 Å; 3 lifted by over 1.5 Å, and at most 3.4). New bonds among the surface's own atoms: 2 Ge–Ge.", "r²SCAN+rVV10": -1.93, "RPBE": -1.44, "rev-vdW-DF2": -1.7, "HSE06": -1.74}, {"member": "bare Si(111), with adatoms and rest atoms (2×2), at 11.7 per nm²", "note": "Back bonds broken in the cell: 11. Added atoms that lie beneath a neighbour: 0. Atoms other than H, N, O, S and halogens that lie over 1.2 Å from the starting places that they best match: 3 Si (up to 5.8 Å; 3 lifted by over 1.5 Å, and at most 3.4). New bonds among the surface's own atoms: 2 Si–Si.", "r²SCAN+rVV10": -2.39, "RPBE": -1.89, "rev-vdW-DF2": -2.19, "HSE06": -2.19}], "agreement": {"margin": 0.03, "all methods": {"on_each_member's_sign": {"agree": 2, "disagree": 0}, "on_each_pair's_order": {"agree": 1, "disagree": 0}}, "RPBE against r²SCAN+rVV10": {"on_each_member's_sign": {"agree": 2, "disagree": 0}, "on_each_pair's_order": {"agree": 1, "disagree": 0}, "mean_difference": 0.495, "mean_absolute_difference_as_percent_of_the_mean_size": 22.9, "mean_absolute_difference_in_changes_between_members_as_percent_of_their_mean_size": 2.2}, "rev-vdW-DF2 against r²SCAN+rVV10": {"on_each_member's_sign": {"agree": 2, "disagree": 0}, "on_each_pair's_order": {"agree": 1, "disagree": 0}, "mean_difference": 0.215, "mean_absolute_difference_as_percent_of_the_mean_size": 10.0, "mean_absolute_difference_in_changes_between_members_as_percent_of_their_mean_size": 6.5}, "HSE06 against r²SCAN+rVV10": {"on_each_member's_sign": {"agree": 2, "disagree": 0}, "on_each_pair's_order": {"agree": 1, "disagree": 0}, "mean_difference": 0.195, "mean_absolute_difference_as_percent_of_the_mean_size": 9.0, "mean_absolute_difference_in_changes_between_members_as_percent_of_their_mean_size": 2.2}}}, {"quantity": "the rise of the vacuum level over the slab's inside, in eV", "methods_and_checks": ["r²SCAN+rVV10, on the lowest structures that a search on learned potentials and DFT's relaxations found. A mean or a change counts from the starting surface. RPBE, rev-vdW-DF2 and HSE06 are single points on the r²SCAN+rVV10 structures and lattice, and of those only rev-vdW-DF2 has dispersion. The cell keeps the untreated lattice, so a modified layer can be strained. Energies have no zero-point, thermal or spin–orbit terms, and none is a barrier. Against measurements, r²SCAN+rVV10 overbound atoms on metals by a mean 12% of their bonds (28% for halogens), where RPBE erred by 5%, and its shifts of levels were off by 38%. Both missed our marks. No binding energy was checked on a semiconductor. A rebuilt layer's shift of levels depends on the structure that its search ended in, which all the methods share. In 76 such layers a second search moved it by a mean 22% (0.24 eV) in r²SCAN+rVV10, and by up to 2 eV, with a change of sign. It moved 78 plain overlayers' shifts by a mean 4%, and seven of those by 0.05 to 0.5 eV."], "members": [{"member": "bare Ge(111), with adatoms and rest atoms (2×2), at 10.8 per nm²", "r²SCAN+rVV10": 1.79, "RPBE": 1.82, "rev-vdW-DF2": 1.81, "HSE06": 1.96}, {"member": "bare Si(111), with adatoms and rest atoms (2×2), at 11.7 per nm²", "r²SCAN+rVV10": 1.09, "RPBE": 1.07, "rev-vdW-DF2": 1.1, "HSE06": 1.26}], "agreement": {"margin": 0.03, "all methods": {"on_each_member's_sign": {"agree": 2, "disagree": 0}, "on_each_pair's_order": {"agree": 1, "disagree": 0}}, "RPBE against r²SCAN+rVV10": {"on_each_member's_sign": {"agree": 2, "disagree": 0}, "on_each_pair's_order": {"agree": 1, "disagree": 0}, "mean_difference": 0.005, "mean_absolute_difference_as_percent_of_the_mean_size": 1.7, "mean_absolute_difference_in_changes_between_members_as_percent_of_their_mean_size": 7.1}, "rev-vdW-DF2 against r²SCAN+rVV10": {"on_each_member's_sign": {"agree": 2, "disagree": 0}, "on_each_pair's_order": {"agree": 1, "disagree": 0}, "mean_difference": 0.015, "mean_absolute_difference_as_percent_of_the_mean_size": 1.0, "mean_absolute_difference_in_changes_between_members_as_percent_of_their_mean_size": 1.4}, "HSE06 against r²SCAN+rVV10": {"on_each_member's_sign": {"agree": 2, "disagree": 0}, "on_each_pair's_order": {"agree": 1, "disagree": 0}, "mean_difference": 0.17, "mean_absolute_difference_as_percent_of_the_mean_size": 11.8, "mean_absolute_difference_in_changes_between_members_as_percent_of_their_mean_size": 0.0}}}]}